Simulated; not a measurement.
{"formula": "TaCu5Zn4", "space_group": "P4/mmm", "property": "electric field gradients and quadrupole couplings", "method": {"name": "r²SCAN", "program": "dft", "known_error": "In our tests on 74 crystals, 83 quadrupole couplings of various elements lay typically 10% from the measured ones, and within 25% four times in five, though small ones can be far off."}, "notes": ["The gradients are for atoms at rest. Vzz is the tensor's principal value of largest size. A coupling is the size of eQVzz/h, for the isotope's tabulated quadrupole moment Q (Stone, IAEA, INDC(NDS)-0833, 2021). A site's number counts its element's sites in the structure's order.", "Spin–orbit coupling is left out, which can move the gradients at and beside Ta. In our tests it moved some heavy elements' by next to nothing, and Bi's in Bi₂Se₃ by over half."], "caution": "Some of these results are doubtful; see the notes after them.", "values": {"sites": {"Ta": {"Vzz_1e21_V_per_m2": 14.1, "asymmetry": 0.0, "isotope": "181Ta", "quadrupole_coupling_size_MHz": 1083, "highest_NQR_line_MHz": 232}, "Cu1": {"Vzz_1e21_V_per_m2": 1.17, "asymmetry": 0.0, "Vzz_axis": "along c", "isotope": "63Cu", "quadrupole_coupling_size_MHz": 6.23, "highest_NQR_line_MHz": 3.12}, "Cu2": {"Vzz_1e21_V_per_m2": -0.57, "asymmetry": 0.0, "Vzz_axis": "along c", "isotope": "63Cu", "quadrupole_coupling_size_MHz": 3.02, "highest_NQR_line_MHz": 1.51}, "Cu3": {"Vzz_1e21_V_per_m2": 0.59, "asymmetry": 0.0, "Vzz_axis": "along c", "isotope": "63Cu", "quadrupole_coupling_size_MHz": 3.15, "highest_NQR_line_MHz": 1.57}, "Zn1": {"Vzz_1e21_V_per_m2": -0.25, "asymmetry": 0.0, "isotope": "67Zn", "quadrupole_coupling_size_MHz": 0.73, "highest_NQR_line_MHz": 0.219}, "Zn2": {"Vzz_1e21_V_per_m2": -0.01}}}, "structure": {"cell": {"a": 2.834, "c": 16.067}, "sites": [["Ta", "1a", 0, 0, 0], ["Cu", "1d", 0.5, 0.5, 0.5], ["Cu", "2h", 0.5, 0.5, 0.1157], ["Cu", "2h", 0.5, 0.5, 0.3075], ["Zn", "2g", 0, 0, 0.2104], ["Zn", "2g", 0, 0, 0.4039]], "relaxed_in": "r²SCAN", "starting_structure": "a calculated one from the Alexandria database"}, "ground_state": {"method": "r²SCAN", "program": "dft", "energy_above_hull_meV_per_atom": 35, "magnetic_order": "none"}, "notes_on_the_results": {"notes": ["At Cu1, a coarser mesh of k-points changes the gradient by 11%.", "At Cu2, a coarser mesh of k-points changes the gradient by 12%.", "At Cu3, a coarser mesh of k-points changes the gradient by 13%.", "By Löwdin's projections, Cu1's d orbitals hold 9.82 electrons, and dxy + dx²−y² − (dxz + dyz)/2 − dz² is 0.00, with z along the axis of Vzz; Cu2's d orbitals hold 9.72 electrons, and dxy + dx²−y² − (dxz + dyz)/2 − dz² is +0.02, with z along the axis of Vzz; Cu3's d orbitals hold 9.82 electrons, and dxy + dx²−y² − (dxz + dyz)/2 − dz² is 0.00, with z along the axis of Vzz. These counts move charge from anions to cations, so they compare only between sites with like neighbours, and to about 0.03 electron. A positive imbalance makes Vzz more positive, but uneven p orbitals, which aren't counted, often outweigh it.", "At Ta, Zn1 and Zn2, a coarser mesh of k-points may change the gradient by up to a quarter, or by 0.04 × 10²¹ V/m² where it is small.", "At Zn2 the asymmetry comes out as 0.00, and 67Zn's coupling and highest NQR line as 0.03 and 0.009 MHz. Only Vzz is given as a value, and it shows only that the gradient is near zero, since in a metal so small a one may be mostly the k-mesh's noise."]}, "run_times": {"this_property": ["r²SCAN single point with electric field gradients (10 atoms, 3,072 k-points): 24 s on 16 vCPUs (AMD EPYC).", "r²SCAN single point with electric field gradients (10 atoms, 1,452 k-points): 49 s on 4 vCPUs (AMD EPYC).", "r²SCAN single point (10 atoms, 676 k-points): 29 s on 4 vCPUs (AMD EPYC).", "Together these used 12 vCPU-minutes."]}}